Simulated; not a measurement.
{"material": "amorphous Ba₀.₈Ga₀.₂O₀.₉₄N₀.₁ on GaN", "family": "amorphous insulators on GaN and silicon carbide", "design": {"channel": "GaN", "host": "Ba", "guest": "Ga", "share": 0.2, "nitrogen": 0.1}, "what": "band alignment of amorphous Ba₀.₈Ga₀.₂O₀.₉₄N₀.₁ on GaN(0001)", "method": "The line-up is the mean of 10 stacks in r²SCAN, and the insulator's edges are the median of 6 vibrating cells in dielectric-dependent PBE0. All were quenched with the learned potential PET-MAD. The channel's edges are HSE06's, with spin–orbit coupling. The code is our DFT code, but for the channel's lattice and spin–orbit shift and the permittivity, which are VASP's. The interfaces are abrupt, with no interlayer. A stack has a gap if r²SCAN gives it over 0.3 eV at its one k-point. The others are averaged in, and the barriers are unsound if they are the majority. The optical permittivity is from r²SCAN in VASP.", "check_against_measurements": {"summary": "Barriers for holes were compared with 18 photoemission values from three groups, mostly of simple oxides on GaN. A change of insulator within one group's values was 0.63 eV off, against 1.03 eV for predicting no change, but among the metal oxides alone it was hardly better than predicting no change. Barriers for electrons failed the same check (1.6 eV off, no better than no change), and oxynitrides, the interface's own dipole and the other properties are unchecked.", "properties": {"barrier for holes": {"bar": "missed, with an error in a change of 0.63 eV, where 0.5 was allowed and predicting no change gives 1.03", "least_change_taken_as_resolved": "0.65 eV"}}, "failed": {"barrier for electrons": "an error in a change of 1.63 eV, against a bar of 0.50 and 1.60 for predicting no change"}}, "known_limit": "Against 12 measured cases on GaN and SiC, ten of this method's conduction edges were within about 0.8 eV, as often high as low. MgO's was about 3 eV too low, and that of an oxide of Al and Ti 1.5 eV too high. So a change in the barrier for electrons between insulators was no better than predicting none.", "caveats": ["By our own rule, a cell is partly crystallised if its cations' strongest Bragg peak is over half a perfect crystal's. Glassy ones have 0.15 to 0.4 of it, and some lie between.", "The hybrid's gaps of these glasses can miss those of real films by about 2 eV either way. Silica's is 9.9 eV against a measured 8.9 (Afanas'ev and Stesmans, 2000), and MgO's barriers on GaN are 2.3 eV for holes and 0.1 for electrons, against a measured 1.2 and 2.8 (Supardan and colleagues, 2019)."], "percent_of_stacks_with_a_gap": 70.0, "channel_gap_ev": 3.154, "values": {"electron_barrier_ev": 0.247, "hole_barrier_ev": -0.456, "insulator_gap_ev": 2.946}, "standard_errors_of_sampling": {"electron_barrier_ev": 0.158, "hole_barrier_ev": 0.216, "insulator_gap_ev": 0.194}, "partly_crystallised_but_counted_with_the_rest": {"stacks": "0 of 10", "cells_of_the_glass": "0 of 6"}, "definitions": "The barrier for holes is the channel's valence edge less the insulator's, and that for electrons is the insulator's conduction edge less the channel's. By our own rule, the glass's valence edge passes over one filled level for every 20 anions, which in oxides usually puts it 0.2 to 0.7 eV under the highest, and with nitrogen can put it further. Its conduction edge passes over up to as many empty levels that are spread over fewer than ten atoms.", "run_times": ["r²SCAN and HSE06 on the channel's crystal in our DFT code (4 atoms): 11 s on 16 vCPUs (Intel Xeon).", "melt, quench and vibrations of the glass with PET-MAD, 6 runs (94 atoms): 1,491 to 1,587 s each on 4 vCPUs (AMD EPYC).", "r²SCAN relaxation of the glass in our DFT code, 6 runs (94 atoms): 520 to 1,796 s each on 16 vCPUs (Intel Xeon).", "levels of the glass in our DFT code, once with HSE06 and twice with dielectric-dependent PBE0, 6 runs (94 atoms): 467 to 1,024 s each on 16 vCPUs (Intel Xeon).", "melt and quench of the insulator on the channel with PET-MAD, 10 runs (279 atoms): 1,091 to 1,569 s each on 16 vCPUs (AMD EPYC).", "r²SCAN relaxation of the stack in our DFT code, 10 runs (369 atoms): 704 to 2,047 s each on 16 vCPUs (AMD EPYC, Intel Xeon)."]}